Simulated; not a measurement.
{"material": "amorphous Sn₅₆Al₃₁Mg₁₃ oxide", "family": "amorphous oxide semiconductors", "design": {"base": "Sn", "second": "Al", "second_percent": 31, "third": "Mg", "third_percent": 13, "fourth": null, "fourth_percent": 0}, "nominal_atomic_percent": {"Al": 11.42, "Mg": 4.79, "O": 63.17, "Sn": 20.63}, "method": "One cell of this glass, which learned potentials quenched from the melt and DFT then relaxed. One cell's values scatter about the glass's. Springs kept the hot anions from pairing. So fast a quench leaves more disorder than a real glass has, and the composition may really crystallise or unmix. VASP then calculated the cells in r²SCAN+rVV10 at one k-point, without spin. A cell counts as relaxed if no force is over 0.15 eV/Å. A learned potential proposes how the ions follow a strain or a field, and directions in which it slides are pinned. That can leave one cell's modulus a fifth too high. The moduli are Voigt's averages, an upper bound. Neighbours are counted within 1.32 times the cation's usual distance to its three nearest anions, and their means are over the cations. The mean bond length averages each kind of bond's median. The formation energy is from the elements' crystals and molecules, whose runs had their own cutoff and k-meshes, with no correction. The electrons' responses are plain r²SCAN's. The spectrum is of independent electrons on a finer mesh, with the empty bands raised by HSE06's shift. Tauc's line is fitted where α is 30,000 to 200,000 per cm, and no gap is given where it ends well below the cells' lowest transitions. The index is at 633 nm, from ε∞ in a finite field, with that spectrum's dispersion.", "check_against_measurements": {"summary": "Against measurements on dense films and bulk glasses of oxides and oxynitrides, this method's mean error, and its root-mean-square error in a change, were: density 1% low and 5% (45 cases); Young's modulus 18% low and 21% (29 cases); index 1% high and 3% (34 cases); dielectric constant κ 3% low and 37% (76 cases); Tauc gap 13% low and 23% (31 cases, and 1 with no value). Over amorphous materials of all sorts, they were 1% high and 2% for 50 bond lengths, and 1% high and 13% for 53 coordination numbers. No formation energy or thermal conductivity was compared.", "properties": {"density": {"bar": "met", "least_change_taken_as_resolved": "12%"}, "Young's modulus": {"bar": "missed, with an error in a change of 21% (23% among films), against a bar of 11% and 64% for predicting no change", "least_change_taken_as_resolved": "26%"}, "refractive index": {"bar": "missed, with an error in a change of 4.1% among films, against a bar of 3.5% and 19% for predicting no change", "least_change_taken_as_resolved": "7%"}, "dielectric constant κ": {"bar": "missed, with an error in a change of 37% (45% among films), against a bar of 15% and 90% for predicting no change", "least_change_taken_as_resolved": "57%"}, "mean bond length": {"bar": "missed, with an error in a change of 2.7% among films, against a bar of 2% and 22% for predicting no change", "least_change_taken_as_resolved": "4%"}, "mean coordination number": {"bar": "missed, with an error in a change of 13% (15% among films), against a bar of 10% and 69% for predicting no change", "least_change_taken_as_resolved": "17%"}}}, "atoms_in_the_cell": {"Al": 12, "Mg": 4, "O": 64, "Sn": 21}, "density_g_per_cm3": 5.49, "youngs_modulus_gpa": 146.017, "mean_coordination": 5.324, "mean_bond_length_angstrom": 1.99, "formation_energy_ev_per_atom": -2.29, "bulk_modulus_gpa": 127.671, "shear_modulus_gpa": 55.758, "failures": [], "structure_from_the_learned_potential": {"cubic_cell_side_angstrom": 10.654, "positions_angstrom": {"Al": [[6.577, 0.94, 3.029], [10.241, 0.519, 6.389], [5.882, 3.734, 0.951], [4.296, 1.425, 1.126], [4.492, 9.26, 7.586], [2.524, 6.445, 7.474], [10.227, 7.906, 6.855], [0.957, 7.116, 1.887], [7.98, 1.3, 8.383], [0.302, 2.029, 9.261], [9.623, 0.206, 3.193], [7.368, 6.431, 10.195]], "Mg": [[5.286, 2.185, 9.21], [6.285, 9.747, 10.433], [4.118, 0.342, 5.427], [7.751, 6.039, 6.477]], "O": [[0.412, 1.881, 7.311], [8.9, 5.41, 10.306], [2.427, 3.355, 3.436], [3.777, 5.284, 4.614], [9.976, 1.105, 4.763], [7.754, 7.99, 0.229], [6.823, 3.367, 4.185], [4.566, 0.543, 10.207], [9.617, 8.305, 8.765], [2.596, 7.5, 5.945], [0.578, 0.175, 9.236], [2.45, 10.353, 4.445], [8.544, 5.177, 4.57], [7.52, 4.266, 1.713], [0.63, 4.178, 9.093], [9.186, 2.541, 8.908], [10.11, 3.732, 2.865], [0.899, 7.098, 7.873], [9.862, 6.793, 2.357], [2.719, 6.815, 1.405], [4.047, 2.435, 5.716], [5.972, 5.316, 10.369], [1.98, 4.303, 1.019], [2.112, 2.103, 9.434], [5.709, 2.019, 1.955], [2.056, 9.551, 0.319], [1.217, 8.655, 2.826], [4.848, 9.067, 5.897], [7.079, 6.636, 8.445], [6.904, 2.777, 10.31], [7.867, 10.58, 9.536], [4.377, 6.643, 7.36], [4.953, 8.301, 0.393], [1.446, 5.977, 3.216], [5.99, 0.918, 4.72], [6.821, 7.211, 2.604], [0.499, 0.839, 2.556], [10.425, 2.469, 0.4], [5.941, 9.169, 8.519], [8.468, 7.96, 6.539], [2.873, 6.03, 9.345], [6.746, 9.944, 2.094], [4.286, 3.746, 8.466], [4.014, 7.704, 3.482], [0.558, 7.358, 0.061], [6.406, 1.68, 7.693], [8.718, 0.162, 7.2], [0.44, 4.052, 5.283], [6.474, 4.415, 6.882], [4.309, 3.107, 0.262], [3.679, 0.215, 7.496], [5.12, 4.857, 2.25], [3.141, 8.771, 8.716], [9.474, 5.496, 7.479], [6.316, 6.388, 5.077], [9.046, 9.321, 3.733], [0.334, 9.527, 6.363], [8.306, 1.407, 2.873], [0.032, 7.216, 5.236], [2.559, 1.474, 1.401], [9.664, 9.757, 1.28], [2.193, 4.752, 7.07], [8.591, 2.872, 6.212], [4.193, 10.4, 2.229]], "Sn": [[3.148, 7.749, 10.416], [7.834, 9.098, 8.014], [3.195, 5.164, 2.614], [1.434, 8.669, 4.862], [2.733, 0.168, 9.267], [5.512, 5.31, 8.355], [2.758, 3.988, 9.778], [10.232, 3.71, 7.095], [8.468, 8.325, 2.135], [2.189, 10.38, 2.38], [5.265, 8.611, 2.337], [8.676, 3.446, 0.211], [2.646, 3.813, 5.423], [1.056, 2.73, 2.011], [10.368, 5.614, 4.035], [4.525, 7.147, 5.332], [8.873, 2.84, 4.241], [10.465, 6.076, 9.213], [10.523, 9.305, 10.274], [6.092, 2.641, 5.954], [6.768, 5.306, 3.435]]}}, "structure_relaxed_by_dft": {"cubic_cell_side_angstrom": 10.6, "positions_angstrom": {"Al": [[6.562, 0.966, 3.021], [10.086, 0.441, 6.341], [5.841, 3.732, 0.937], [4.3, 1.437, 1.112], [4.465, 9.283, 7.561], [2.525, 6.489, 7.46], [10.16, 7.804, 6.783], [0.897, 7.149, 1.805], [7.935, 1.192, 8.377], [0.233, 1.84, 9.262], [9.601, 0.196, 3.129], [7.367, 6.502, 10.133]], "Mg": [[5.22, 2.184, 9.151], [6.3, 9.816, 10.387], [4.118, 0.393, 5.399], [7.756, 5.838, 6.349]], "O": [[0.317, 1.745, 7.325], [8.82, 5.393, 10.213], [2.428, 3.354, 3.425], [3.725, 5.304, 4.578], [9.903, 1.101, 4.741], [7.957, 8.034, 0.232], [6.78, 3.339, 4.167], [4.587, 0.547, 10.156], [9.344, 8.215, 8.497], [2.652, 7.6, 5.968], [0.455, 0.032, 9.395], [2.503, 10.286, 4.418], [8.521, 5.093, 4.533], [7.488, 4.257, 1.701], [0.621, 4.2, 9.053], [9.113, 2.493, 8.862], [10.088, 3.722, 2.847], [0.891, 7.11, 7.844], [9.785, 6.756, 2.393], [2.679, 6.802, 1.364], [4.082, 2.451, 5.696], [5.975, 5.375, 10.304], [1.945, 4.285, 0.985], [2.032, 2.033, 9.372], [5.7, 2.051, 1.944], [2.362, 9.501, 0.392], [1.205, 8.63, 2.804], [5.043, 9.005, 5.935], [7.006, 6.764, 8.375], [6.839, 2.808, 10.236], [8.032, 0.004, 9.722], [4.382, 6.611, 7.311], [5.092, 8.23, 0.367], [1.426, 5.973, 3.134], [6.016, 0.897, 4.723], [6.797, 7.159, 2.54], [0.564, 0.852, 2.607], [10.349, 2.431, 0.408], [5.964, 9.341, 8.478], [8.442, 7.728, 6.178], [2.894, 6.015, 9.302], [6.783, 9.9, 2.125], [4.235, 3.723, 8.389], [4.008, 7.702, 3.458], [0.371, 7.467, 0.046], [6.373, 1.617, 7.701], [8.553, 0.01, 7.166], [0.425, 3.953, 5.301], [6.483, 4.377, 6.929], [4.272, 3.117, 0.236], [3.585, 0.227, 7.472], [5.08, 4.856, 2.212], [3.17, 8.676, 8.642], [9.428, 5.451, 7.448], [6.281, 6.299, 5.033], [9.047, 9.314, 3.888], [0.284, 9.444, 6.31], [8.288, 1.421, 2.822], [0.147, 7.095, 5.223], [2.572, 1.473, 1.367], [9.615, 9.755, 1.456], [2.192, 4.793, 7.025], [8.501, 2.812, 6.197], [4.26, 10.407, 2.274]], "Sn": [[3.24, 7.726, 10.371], [7.553, 8.769, 7.53], [3.155, 5.156, 2.569], [1.422, 8.641, 4.822], [2.653, 0.092, 9.299], [5.46, 5.297, 8.335], [2.684, 3.951, 9.681], [10.158, 3.631, 7.13], [8.455, 8.297, 2.317], [2.228, 10.319, 2.344], [5.266, 8.608, 2.322], [8.622, 3.431, 0.199], [2.656, 3.806, 5.411], [1.072, 2.71, 1.994], [10.356, 5.541, 4.017], [4.521, 7.121, 5.299], [8.852, 2.818, 4.219], [10.427, 6.102, 9.192], [9.65, 9.352, 10.143], [6.143, 2.608, 5.962], [6.738, 5.253, 3.387]]}}, "run_times": ["melt and quench on the learned potential PET-MAD-S 1.6 (with VASP's single points, to correct its pressure), 6 runs (98 to 103 atoms): 2,832 to 5,328 s each on 16 vCPUs (AMD EPYC, Intel Xeon).", "r²SCAN+rVV10 relaxation in VASP, 6 runs (98 to 103 atoms): 426 to 1,554 s each on 16 vCPUs (AMD EPYC, Intel Xeon).", "r²SCAN response to a field in VASP, 4 runs (98 to 103 atoms): 1,098 to 2,413 s each on 16 vCPUs (AMD EPYC, Intel Xeon).", "r²SCAN+rVV10 force constants in VASP, 4 runs (98 to 103 atoms): 693 to 1,001 s each on 16 vCPUs (AMD EPYC).", "r²SCAN+rVV10 elastic constants in VASP, 6 runs (98 to 103 atoms): 1,275 to 1,619 s each on 16 vCPUs (AMD EPYC, Intel Xeon).", "HSE06 levels in VASP, 4 runs (98 to 103 atoms): 177 to 255 s each on 16 vCPUs (AMD EPYC, Intel Xeon).", "r²SCAN optical spectrum in VASP, 4 runs (98 to 103 atoms): 958 to 1,562 s each on 16 vCPUs (AMD EPYC, Intel Xeon)."]}